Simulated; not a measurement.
{"formula": "TiNiPdAu", "space_group": "I-4m2", "property": "Mössbauer parameters", "of": {"nucleus": "197Au"}, "method": {"name": "r²SCAN", "program": "dft", "known_error": "Those of linear gold(I) were 11 to 38% too small, and those of square-planar gold(III) up to 1.9 mm/s off, most of all where the measured one is near zero."}, "notes": ["Spin–orbit coupling is left out, which can move the gradients at and beside Au. In our tests it moved some heavy elements' by next to nothing, and Bi's in Bi₂Se₃ by over half.", "The line was fitted to shifts from −1.47 to +2.45 mm/s, so one outside that range may be further off."], "structure": {"cell": {"a": 3.86, "c": 7.71}, "sites": [["Ti", "2a", 0, 0, 0], ["Ni", "2c", 0, 0.5, 0.25], ["Pd", "2d", 0, 0.5, 0.75], ["Au", "2b", 0, 0, 0.5]], "relaxed_in": "r²SCAN", "starting_structure": "a calculated one from the Alexandria database"}, "values": {"sites": {"Au": {"isomer_shift_mm_per_s": null, "quadrupole_splitting_mm_per_s": -2.03, "Vzz_1e21_V_per_m2": -19.1, "asymmetry": 0, "Vzz_axis": "along c"}}}, "ground_state": {"method": "r²SCAN", "program": "dft", "energy_above_hull_meV_per_atom": 54, "magnetic_order": "none"}, "notes_on_the_results": {"notes": ["The parameters are for atoms at rest. Velocities are for the γ ray of 77.3 keV. The splitting has the sign of eQVzz, for the ground level's tabulated quadrupole moment Q of +547 mb (Stone, IAEA, INDC(NDS)-0833, 2021).", "At Au the isomer shift comes out as +4.24 mm/s.", "By Löwdin's projections in the DFT code, Au's d orbitals hold 9.59 electrons, and dxy + dx²−y² − (dxz + dyz)/2 − dz² is −0.05, with z along the axis of Vzz. These counts move charge from anions to cations, so they compare only between sites with like neighbours, and to about 0.03 electron. A positive imbalance makes Vzz more positive, but uneven p orbitals, which aren't counted, often outweigh it.", "The isomer shift is against a source in Pt, from the density at the nucleus by a straight line that is fitted to the measured shifts of 12 sites. It misses those by nearly a fifth of their range, so the shift isn't given as a value."]}, "run_times": {"this_property": ["r²SCAN single point with electric field gradients (4 atoms, 18,000 k-points): 83 s on 4 vCPUs (Intel Xeon).", "r²SCAN single point with electric field gradients on a coarser k-mesh as a check (4 atoms, 6,615 k-points): 88 s on 4 vCPUs (Intel Xeon).", "r²SCAN single point (4 atoms, 3,456 k-points): 29 s on 4 vCPUs (AMD EPYC).", "Together these used 13 vCPU-minutes."]}}